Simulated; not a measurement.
{"formula": "(NH4)2Cd3(SO4)3(OH)2·2H2O", "space_group": "Cmc2_1", "property": "Bader charges", "method": {"name": "r²SCAN+rVV10, with Bader's analysis of the density", "program": "our DFT code", "known_error": "In our tests on over 100 crystals, our DFT code's and VASP's mean charges of an element differed by 0.01 e in the median, and by about 0.3 e at most, in perchlorates, where our DFT code's match a calculation with all the electrons."}, "notes": ["Sites are numbered by element in the order of the structure's list, and are given only where an element's atoms differ by 0.05 e or more.", "A Bader charge is not an oxidation state: in a salt it's usually smaller, and in an alloy it also counts how the atoms share the space.", "Our own script averages the atoms' charges, and gives any maximum of the density on a bond between two like atoms of a non-metal or metalloid to those atoms.", "The remaining notes are on the crystal's structure and ground state.", "The gap in r²SCAN+rVV10 is typically 20 to 30% too narrow, by our tests."], "structure": {"cell": {"a": 18.708, "b": 7.858, "c": 9.939}, "sites": [["N", "8b", 0.1977, 0.0368, 0.0019], ["H", "4a", 0, 0.1804, 0.482], ["H", "4a", 0, 0.4725, 0.2309], ["H", "8b", 0.0942, 0.1707, 0.28], ["H", "8b", 0.1583, 0.0345, 0.4567], ["H", "8b", 0.1732, 0.2429, 0.2837], ["H", "8b", 0.1811, 0.1591, 1.0172], ["H", "8b", 0.2142, 0.0195, 0.5899], ["H", "8b", 0.2407, 0.0341, 0.9376], ["Cd", "4a", 0, 0.1889, 0.744], ["Cd", "8b", 0.089, 0.4535, 0.4508], ["S", "4a", 0, 0.1919, 0.0744], ["S", "8b", 0.1779, 0.2932, 0.7365], ["O", "4a", 0, 0.0684, 0.9619], ["O", "4a", 0, 0.0999, 0.2061], ["O", "4a", 0, 0.2866, 0.532], ["O", "4a", 0, 0.46, 0.8122], ["O", "8b", 0.065, 0.2988, 0.0704], ["O", "8b", 0.1222, 0.1594, 0.7446], ["O", "8b", 0.131, 0.2153, 0.3397], ["O", "8b", 0.1625, 0.4147, 0.6274], ["O", "8b", 0.1819, 0.3868, 0.8673], ["O", "8b", 0.2473, 0.2081, 0.7117]], "relaxed_in": "r²SCAN+rVV10", "starting_structure": "a calculated one from the Materials Project"}, "values": {"mean_charges_e": {"N": -1.15, "H": 0.56, "Cd": 1.42, "S": 4.06, "O": -1.37}, "charges_of_unlike_sites_e": {"H1": 0.6, "H2": 0.58, "H3": 0.63, "H4": 0.51, "H5": 0.65, "H6": 0.5, "H7": 0.51, "H8": 0.5, "O1": -1.41, "O2": -1.41, "O3": -1.24, "O4": -1.22, "O5": -1.42, "O6": -1.42, "O7": -1.24, "O8": -1.42, "O9": -1.41, "O10": -1.42}, "mean_basin_volumes_Å3": {"N": 14.6, "H": 2.4, "Cd": 14.4, "S": 3.5, "O": 15.6}}, "ground_state": {"method": "r²SCAN+rVV10", "program": "our DFT code", "energy_above_hull_meV_per_atom": 1, "magnetic_order": "none"}, "run_times": {"this_property": ["Our DFT code, r²SCAN+rVV10 single point with Bader charges (76 atoms, 48 k-points): 73 s on 16 vCPUs (Intel Xeon)."]}}